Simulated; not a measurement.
{"formula": "Mn2Ga2Ge", "space_group": "C2/m", "property": "orbital make-up of the electronic states", "method": {"name": "r²SCAN, with Löwdin's projections of the states", "program": "our DFT code", "known_error": "In our tests on 61 crystals, our DFT code and VASP agreed within 0.05 eV on a centre and 1 point on a share nine times in ten, but another choice of orbitals often changes a share by 10 to 60% of itself, and typically moves a centre by 0.1 eV, or by 0.3 for an early metal's d and 0.7 for a metal's p."}, "notes": ["Our DFT code projects the states on free atoms' orbitals, made orthogonal by Löwdin's method, and our own script averages over energy, so counts and shares are approximate.", "A shell's centre is the mean energy of the middle 80% of its filled states, over all its element's atoms, and its marks are the means around their 10% and 90% points. Its count includes its share of the bonds, so a formally empty shell has one too.", "Energies are from the Fermi level, and states are counted down to −12 eV, or −17 for Ga 4s, Ga 4p, Ge 4s and Ge 4p. A shell may have gaps between its marks, so its centre is a mean and needn't be a level. Weight in a distant band can pull a mark far out, and the centre too.", "Densities of states are of both spins, and are converged to about 5%, except beside narrow peaks and in dips. Those at the Fermi level are averaged over about 0.1 eV, so beside a steep edge they take in its tail.", "The rest of the states lies in shells that aren't named, such as most elements' outer s, or in no orbital, as between the atoms. Most metals' empty p shells aren't projected on, so their neighbours' counts and shares take in part of that weight.", "The remaining notes are on the crystal's structure and ground state.", "r²SCAN can give a metal moments that are too large, or that the real one lacks, and can choose the wrong order.", "r²SCAN's large moments on Mn made several metals' volumes over 5% too large in our tests."], "caution": "The crystal's structure or ground state is in some doubt; see the notes after the results.", "structure": {"cell": {"a": 7.674, "b": 4.015, "c": 5.104, "beta": 93.61}, "sites": [["Mn", "4i", 0.3342, 0, 0.1249], ["Ga", "4i", 0.3397, 0, 0.624], ["Ge", "2a", 0, 0, 0]], "relaxed_in": "r²SCAN", "starting_structure": "a calculated one from the Alexandria database"}, "values": {"filled_shells": {"Mn 3d": {"electrons_per_atom": 5.8, "centre_eV": -2.65, "lower_mark_eV": -4.7, "upper_mark_eV": -0.8}, "Ga 4s": {"electrons_per_atom": 1.2, "centre_eV": -6.8, "lower_mark_eV": -9.7, "upper_mark_eV": -2.5}, "Ga 4p": {"electrons_per_atom": 2.2, "centre_eV": -3.77, "lower_mark_eV": -8.9, "upper_mark_eV": -0.9}, "Ge 4s": {"electrons_per_atom": 1.4, "centre_eV": -9.34, "lower_mark_eV": -11.2, "upper_mark_eV": -4.3}, "Ge 4p": {"electrons_per_atom": 2.9, "centre_eV": -3.92, "lower_mark_eV": -7.4, "upper_mark_eV": -1.1}}, "states_at_the_fermi_level_per_eV_per_atom": 0.34, "mean_states_per_eV_per_atom_in_ranges_from_the_fermi_level": {"−1.5 to 0 eV": 0.56, "−0.3 to 0 eV": 0.31, "0 to 0.3 eV": 0.37, "0 to 1.5 eV": 0.58}, "shares_at_the_fermi_level_percent": {"Mn 3d": 58, "Ga 4p": 18, "Ge 4p": 11, "Ga 4s": 5, "Ge 4s": 2, "the rest": 6}, "states_at_the_fermi_level_per_eV_per_atom_of_its_element": {"Mn 3d": 0.49, "Ga 4s": 0.043, "Ga 4p": 0.15, "Ge 4s": 0.038, "Ge 4p": 0.19}}, "ground_state": {"method": "r²SCAN", "program": "our DFT code", "energy_above_hull_meV_per_atom": 97, "magnetic_order": "antiferromagnetic"}, "notes_on_the_results": {"notes": ["Within 1.5 eV of the Fermi level the density of states, per eV and atom and averaged over about 0.1 eV, is highest (0.76) at −0.85 eV. Within 1.5 eV of the Fermi level it is lowest (0.30) at −0.15 eV.", "The remaining notes are on the crystal's structure and ground state.", "The crystal's relaxation began in space group P-3m1 with 5 atoms in the primitive cell, and didn't keep that symmetry.", "Against the structure on which the magnetic orders were first compared, the lowest one's relaxation strains the crystal by up to 7.8% and shifts atoms by up to 0.06 Å."]}, "run_times": {"this_property": ["Our DFT code, r²SCAN single point with density of states (10 atoms, 10×10×10 k-mesh, 18×18×18 k-mesh for the density of states, spin-polarised): 1.8 min on 16 vCPUs (AMD EPYC)."]}}